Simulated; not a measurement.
{"formula": "NaLi2NpBr6", "space_group": "R3", "property": "Bader charges", "method": {"name": "r²SCAN+U (U = 1 eV on Np), with Bader's analysis of the density", "program": "our DFT code", "known_error": "In our tests on over 100 crystals, our DFT code's and VASP's mean charges of an element differed by 0.01 e in the median, and by about 0.3 e at most, in perchlorates, where our DFT code's match a calculation with all the electrons."}, "notes": ["A Bader charge is not an oxidation state: in a salt it's usually smaller, and in an alloy it also counts how the atoms share the space.", "Our own script averages the atoms' charges, and gives any maximum of the density on a bond between two like atoms of a non-metal or metalloid to those atoms.", "The values leave out spin–orbit coupling.", "The remaining notes are on the crystal's structure and ground state.", "The ground state's moments on neptunium are the spins alone, without the orbital moments that spin–orbit coupling brings. The real moments on neptunium, and their order, may be quite different, or they may vanish.", "With spin–orbit coupling a gap in r²SCAN+U is usually too narrow, so it needn't be nearer the real one than the gap without.", "r²SCAN+U can choose the wrong magnetic order, or give one to a crystal that really has none."], "caution": "The crystal's structure or ground state is in some doubt; see the notes after the results.", "values": {"mean_charges_e": {"Na": 0.88, "Li": 0.92, "Np": 2.01, "Br": -0.79}, "mean_basin_volumes_Å3": {"Na": 9.9, "Li": 4.1, "Np": 22.6, "Br": 40.6}}, "structure": {"cell": {"a": 7.163, "c": 19.322}, "sites": [["Na", "3a", 0, 0, 0], ["Li", "3a", 0, 0, 0.199], ["Li", "3a", 0, 0, 0.7018], ["Np", "3a", 0, 0, 0.505], ["Br", "9b", 0.0341, 0.3419, 0.7712], ["Br", "9b", 0.0409, 0.7005, 0.2701]], "relaxed_in": "r²SCAN+U (U = 1 eV on Np)", "starting_structure": "a calculated one from the Alexandria database"}, "ground_state": {"method": "r²SCAN+U", "program": "our DFT code", "energy_above_hull_meV_per_atom": 38, "magnetic_order": "ferromagnetic", "kind_of_order_is_decided_in_this_method": false}, "notes_on_the_results": {"notes": ["The remaining notes are on the crystal's structure and ground state.", "The magnetic order is undecided, since the lowest states are too close to rank with confidence. The spins lie 7.2 Å or more apart and hardly couple, so they would be paramagnetic at all but the lowest temperatures."]}, "run_times": {"this_property": ["Our DFT code, r²SCAN+U single point with Bader charges (10 atoms, 162 k-points, spin-polarised): 40 s on 16 vCPUs (Intel Xeon)."]}}